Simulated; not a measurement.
{"formula": "Ba5Mo2O10", "space_group": "Cc", "property": "surface energy and band edges", "of": {"face": "(1 1 0)", "terminations": ["Ba0.5O (out of Ba4O3), with O at 0.15 Å beneath it as cut", "Ba3.5O2 (out of Ba4O3), with O at 0.22 Å and O at 0.75 Å beneath it as cut"]}, "method": {"name": "r²SCAN+U (U = 2.7 eV on Mo) on a slab", "program": "dft"}, "notes": ["Those differ slightly, which adds to the error of any difference between the runs, and can by itself fail a check.", "The cut shares one plane's atoms unevenly between the two sides, and a face that ends in a whole plane can have very different values.", "The cut breaks 27.6 Ba–O (2.47 to 3.33 Å) bonds per nm², for the two new faces together.", "The slab's two sides differ, so its energy and stress are their means, and any pair of numbers is in the order of the terminations.", "With a U, the d or f electrons at a face may have several states, and no other was sought.", "The slab is bare and stoichiometric. A learned potential (PET-OMat) chose its cut.", "The remaining notes are on the crystal's structure and ground state.", "The gap in r²SCAN+U may be too narrow, but a U on Mo or W can also open a gap in a crystal that is really a metal.", "r²SCAN+U can choose the wrong magnetic order, or give one to a crystal that really has none.", "A U can give moments to a compound with one d electron that really has none, as it does the metal SrVO₃, and VO₂, whose ions really pair."], "caution": "Some of these results are doubtful; see the notes after them.", "structure": {"cell": {"a": 6.073, "b": 10.513, "c": 17.877, "beta": 90.46}, "sites": [["Ba", "4a", 0, 0, 0], ["Ba", "4a", 0.0042, -0.0027, 0.2283], ["Ba", "4a", 0.0137, 0.3365, 0.1156], ["Ba", "4a", 0.0079, 0.3164, 0.8825], ["Ba", "4a", 0.0249, 0.3458, 0.3451], ["Mo", "4a", 0.0117, 0.333, 0.5349], ["Mo", "4a", 0.4984, 0.1658, 0.1919], ["O", "4a", 0.2181, 0.4185, 0.6145], ["O", "4a", 0.2468, 0.2428, 0.4948], ["O", "4a", 0.234, 0.2732, 0.7454], ["O", "4a", 0.2493, 0.231, 0.2424], ["O", "4a", 0.2805, 0.098, 0.1085], ["O", "4a", 0.3033, 0.2594, 0.9726], ["O", "4a", 0.431, 0.4283, 0.364], ["O", "4a", 0.4908, 0.3153, 0.1175], ["O", "4a", 0.461, 0.0068, 0.2458], ["O", "4a", 0.4877, 0.0174, 0.9799]], "relaxed_in": "r²SCAN+U (U = 2.7 eV on Mo)", "starting_structure": "a guess, made by putting other elements into another crystal's structure, and relaxing or resizing it with learned potentials", "slab": {"atoms": 204, "thickness_A": 15.8, "surface_cell": {"a": 12.14, "b": 17.88, "gamma": 90.2}}}, "values": {"mean_surface_energy_J_per_m2": null, "ionisation_energy_eV": null, "electron_affinity_eV": null}, "ground_state": {"method": "r²SCAN+U", "program": "dft", "energy_above_hull_meV_per_atom": 30, "magnetic_order": "antiferromagnetic"}, "notes_on_the_results": {"notes": ["As cut, the slab has an electric field inside, from a polar cut or from charge that passes between its sides, and it wasn't relaxed. Another termination of this face needn't have one. Such a field tilts a slab's levels, and makes its energy depend on its thickness. So its figures are unreliable, and none is given as a value.", "The remaining notes are on the crystal's structure and ground state.", "A U works against bonds between atoms of Mo or W, and favours moments in their place. In this crystal, atoms of Mo or W have moments, and their polyhedra share edges or faces. Not all such neighbours really bond. But if these do, their moments, their couplings and the gap may be false, and a form with shorter bonds may be more stable. An oxide may also seem much more stable than it is: of 36 with such moments, the U lowered the energy above the hull in 28, and by over 100 meV per atom in 11."], "on_the_method": {"known_error": "None applies, since it gives no value."}}, "run_times": {"this_property": ["The learned potential PET-OMat, first guess at the structure, which DFT may not use (68 atoms): 14 s on 4 vCPUs (AMD EPYC).", "The learned potential PET-OMat, screening and relaxations of candidate slabs, 5 runs: from 8 s (at most 96 atoms) to 7.5 min (at most 200 atoms, 3 faces) on 16 vCPUs (AMD EPYC), summing to 20 min.", "r²SCAN+U single point, 14 runs (spin-polarised): from 36 s (68 atoms, 2 k-points, cell with vacuum) to 21 min (204 atoms, 4 k-points, cell with vacuum) on 16 vCPUs, summing to 62 min.", "r²SCAN+U single point, 6 runs (spin-polarised): from 4.6 min (68 atoms, 216 k-points) to 65 min (204 atoms, 20 k-points, cell with vacuum) on 32 vCPUs, summing to 3.4 h.", "r²SCAN+U relaxation in a fixed cell, 8 runs (spin-polarised): from 1.9 min (68 atoms, 3 k-points, cell with vacuum, 9 steps) to 7.2 min (68 atoms, 3 k-points, cell with vacuum, 21 steps) on 16 vCPUs, summing to 35 min.", "r²SCAN+U relaxation in a fixed cell (136 atoms, 12 k-points, spin-polarised, cell with vacuum, 10 steps): 13 min on 32 vCPUs (AMD EPYC).", "r²SCAN+U single point with band energies, 4 runs (spin-polarised): from 18 s (68 atoms, 6 k-points, bands at 1 k-point) to 15 min (136 atoms, 15 k-points, bands at 17 k-points, cell with vacuum) on 16 vCPUs (AMD EPYC), summing to 40 min.", "r²SCAN+U single point, 2 runs (spin-polarised, cell with vacuum): 24 min (136 atoms, 8 k-points) and 2.9 h (204 atoms, 4 k-points) on 32 vCPUs.", "r²SCAN+U single point, with its SCF unconverged, 3 runs (204 atoms, 4 k-points, spin-polarised, cell with vacuum): 40 min to 2.0 h each on 32 vCPUs, summing to 3.9 h.", "r²SCAN+U single point, out of memory, 2 runs (204 atoms, 4 k-points, spin-polarised, cell with vacuum): 22 s each on 32 vCPUs.", "HSE06 single point with band energies (68 atoms, 4 k-points, bands at 1 k-point, spin-polarised): 2.6 min on 32 vCPUs (AMD EPYC).", "PBEsol+U single point, 2 runs (68 atoms, 4 k-points, spin-polarised): 38 to 58 s each on 4 vCPUs (AMD EPYC).", "PBEsol+U search for the lowest filling of the orbitals (68 atoms, 4 k-points, spin-polarised, light settings): 3.3 min on 16 vCPUs (AMD EPYC).", "HSE06 single point with band energies (68 atoms, 4 k-points, bands at 1 k-point, spin-polarised): 12 min on 32 vCPUs (AMD EPYC).", "HSE06 single point, 2 runs (68 atoms, 2 k-points, spin-polarised, cell with vacuum): 26 to 33 min each on 32 vCPUs (AMD EPYC).", "Together these used 427 vCPU-hours.", "These runs were for 7 cuts of its faces together."]}}